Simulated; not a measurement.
{"formula": "HfSi", "space_group": "Cmcm", "property": "optical response and colour of a metal", "method": {"name": "r²SCAN", "program": "dft", "known_error": "In our tests on 21 metals, its reflectance near 633 nm missed the measured one by 4 percentage points in the median, but by 19 to 28 in copper, TiN and AuAl₂, and in an earlier test by 38 in VN."}, "notes": ["The spectrum is that of independent particles, without local fields or spin–orbit coupling. The free electrons' damping isn't calculated, but taken as 0.1 eV. The transitions between bands are smeared by 0.1 eV, and their lifetimes, which would smooth peaks and dips, are left out.", "A reflectance is a flat surface's at normal incidence, and the colour is that of its mirror reflection in daylight. They and ε are means over polarisations. The film is free-standing and has that mean ε, and the sunlight is AM1.5G. The sphere is far smaller than the wavelength, and a value for a range is a mean over photon energy.", "The lowest plasmon is taken as the first energy at which ε₁ rises through zero with an ε₂ under 2, or under 5 if that zero is sharp. The strongest peak of energy loss can lie far higher. Over 8 eV ε₁ often grazes zero, so the plasmon can be many eV wide, and another zero could have counted. Its energy hasn't been tested against measurement."], "values": {"unscreened_plasma_energy_of_free_electrons_eV": 3.88, "least_unscreened_plasma_energy_over_polarisations_eV": 3.67, "polarisation_of_plasmon_and_onset": "along c", "lowest_plasmon_eV": 19.21, "interband_onset_eV": null, "reflectance_percent": {"450 nm": 46, "550 nm": 47, "633 nm": 51, "650 nm": 52}, "permittivity_at_633_nm": {"ε1": 1.4, "ε2": 18}, "interband_ε2": {"0.5 eV": 52, "0.75 eV": 48, "1 eV": 38, "1.25 eV": 30, "1.5 eV": 24, "2 eV": 18, "3 eV": 15, "5 eV": 12}, "colour_CIELAB": {"L*": 75, "a*": 3, "b*": 2, "C*": 3}, "sunlight_absorbed_by_an_opaque_piece_percent": 45, "daylight_through_a_10_nm_film_percent": 27, "width_of_hyperbolic_range_eV": 0.0, "absorption_of_a_small_sphere_in_water_um2_per_um3": {"400 to 700 nm": 14, "700 to 1350 nm": 5.3}, "mean_interband_ε2_from_800_to_2500_nm": 38}, "structure": {"cell": {"a": 3.695, "b": 9.798, "c": 3.727}, "sites": [["Hf", "4c", 0, 0.146, 0.25], ["Si", "4c", 0, 0.4213, 0.25]], "relaxed_in": "r²SCAN", "starting_structure": "a calculated one from the Alexandria database"}, "ground_state": {"method": "r²SCAN", "program": "dft", "energy_above_hull_meV_per_atom": 0, "magnetic_order": "none"}, "notes_on_the_results": {"notes": ["The free electrons' plasma energy is 3.88 eV (3.7 along a, 3.8 along b and 4.2 along c). The plasmon is given for light polarised along c, where the crystal conducts best. That polarisation's ε₁ first rises through zero at 1.79 eV, but with an ε₂ of 19 that is too damped to count as a plasmon. The lowest zero that is sharp, or has little loss, is the plasmon at 19.21 eV.", "For light polarised along c, the ε₂ of the transitions between bands is already over 1 at 0.3 eV, the lowest energy that is looked at, so no onset is given. A clear window, in which it stays under 1 just above the plasmon, is looked for only where the plasmon lies under 5 eV.", "At 633 nm, depending on the polarisation, it reflects 50% along a, 54% along b and 50% along c, a contrast of 4 points.", "The absorption of a small sphere of it in water has no strong, clear peak between 0.5 and 5 eV, but rises to 41 μm² per μm³ by 5 eV. The sphere's plasmon needs ε₁ near −3.5 and a small ε₂.", "From 4.16 eV to 6.16 eV, ε₁ is negative for one polarisation and positive for another, and that is the widest of several such stretches. But to count as hyperbolic it has to be larger in size than ε₂ in both, and no such range is 0.05 eV wide. Within that stretch it comes nearest at 4.60 eV, where ε is −0.32 + 12i along a, 2.2 + 12i along b and −3.0 + 11i along c."]}, "run_times": {"this_property": ["r²SCAN single point with independent-particle optics (4 atoms, 900 k-points, 31 empty bands): 7.3 min on 4 vCPUs (AMD EPYC)."]}}